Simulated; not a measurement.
{"material": "amorphous Zr₃₈La₂₉Hf₁₉Nb₁₄ oxide", "nominal_atomic_percent": {"Hf": 6.5, "La": 9.91, "Nb": 4.79, "O": 65.81, "Zr": 12.99}, "how_its_cells_were_made": "The learned potential PET-MAD-S 1.6 cooled 6 melts of about 100 atoms (starting temperature 3900 to 4400 K) at 86 to 98 K/ps, with its pressure corrected to DFT's, to 45% of their starting temperature, and then to 300 K in a few ps. VASP, in r²SCAN+rVV10 without spin, then relaxed each glass's atoms and volume at 0 K. Springs kept the hot anions from pairing. So fast a quench leaves more disorder than a real glass has, and the composition may really crystallise or unmix.", "cell": "Number 2 of 6. One cell's values scatter about the glass's.", "atoms_in_the_cell": {"Hf": 6, "La": 10, "Nb": 6, "O": 68, "Zr": 13}, "structure": {"method": "A learned potential's quench, last relaxed in r²SCAN+rVV10 by our DFT code.", "cubic_cell_side_angstrom": 11.049, "positions_angstrom": {"Hf": [[4.92, 1.59, 5.09], [3.98, 4.34, 7.38], [8.87, 4.98, 5.24], [2.65, 0.15, 3.42], [5.81, 8.25, 1.95], [3.87, 6.32, 10.74]], "La": [[2.32, 7.49, 7.49], [8.07, 9.91, 5.24], [1.0, 4.54, 9.31], [3.09, 10.06, 0.01], [5.13, 2.48, 10.14], [10.58, 5.12, 2.0], [10.5, 10.16, 2.18], [1.59, 3.74, 4.83], [6.03, 7.17, 8.0], [10.02, 2.08, 7.15]], "Nb": [[10.96, 7.42, 4.82], [4.94, 5.4, 4.48], [6.85, 10.21, 10.23], [10.3, 10.88, 9.66], [7.84, 4.37, 8.21], [2.22, 1.34, 8.44]], "O": [[1.28, 0.44, 9.96], [8.18, 6.37, 9.19], [9.71, 4.28, 8.47], [7.96, 3.37, 6.64], [3.18, 2.11, 3.81], [7.41, 3.23, 9.74], [5.39, 9.23, 9.33], [10.37, 3.54, 5.27], [5.83, 10.77, 5.92], [1.43, 1.4, 6.57], [6.72, 6.41, 1.92], [4.37, 4.54, 0.4], [4.81, 0.2, 3.54], [10.61, 3.42, 0.17], [2.06, 4.91, 6.87], [2.6, 2.54, 0.31], [0.93, 6.12, 3.71], [6.84, 5.32, 4.43], [1.16, 8.14, 1.83], [10.39, 6.15, 6.22], [2.55, 8.06, 10.03], [10.62, 1.67, 2.73], [9.88, 6.86, 0.54], [4.41, 3.67, 5.49], [6.4, 0.37, 8.79], [0.88, 10.76, 4.22], [5.8, 6.71, 10.36], [0.69, 2.43, 8.72], [8.3, 0.04, 2.9], [4.51, 8.69, 6.78], [3.39, 9.31, 3.06], [1.7, 0.16, 1.64], [7.68, 2.43, 1.82], [9.23, 1.39, 9.29], [1.92, 8.03, 4.97], [3.25, 5.26, 3.41], [8.28, 4.68, 0.75], [7.16, 0.77, 0.16], [0.19, 6.94, 8.94], [1.4, 3.53, 2.35], [2.51, 10.31, 7.8], [3.56, 5.94, 8.76], [1.7, 5.79, 0.24], [3.18, 10.7, 5.37], [6.41, 9.13, 3.65], [5.45, 10.12, 0.95], [4.67, 7.29, 3.96], [7.39, 8.59, 0.62], [9.49, 6.36, 3.91], [10.99, 9.46, 10.84], [10.01, 8.85, 4.13], [3.99, 7.51, 1.35], [0.07, 8.5, 6.59], [6.69, 1.86, 4.16], [3.12, 3.1, 8.78], [8.62, 9.8, 9.66], [5.26, 3.99, 3.01], [7.94, 5.92, 6.85], [8.8, 3.95, 3.42], [3.83, 0.6, 9.49], [5.82, 4.54, 8.24], [4.27, 1.54, 7.08], [4.6, 6.04, 6.27], [8.12, 8.5, 7.15], [10.12, 0.8, 0.42], [9.29, 0.76, 5.37], [4.91, 1.94, 1.39], [10.77, 10.79, 7.83]], "Zr": [[7.85, 6.64, 0.13], [6.35, 0.73, 2.19], [2.59, 7.31, 3.04], [8.75, 2.47, 0.01], [0.66, 7.58, 10.91], [1.17, 10.41, 6.18], [7.1, 4.41, 2.43], [3.5, 3.47, 1.92], [0.81, 1.98, 0.98], [9.5, 7.21, 7.73], [8.94, 1.86, 3.72], [4.64, 9.32, 4.78], [4.77, 10.64, 7.75]]}}, "density": {"method": "The volume that VASP's r²SCAN+rVV10 gave after the learned potential's quench.", "known_error": "It was 4% from the measured density (root mean square) in 45 oxide glasses and dense films.", "g_per_cm3": 6.51}, "thermal_conductivity": {"method": "Calculated by the harmonic theory of Allen and Feldman, in r²SCAN+rVV10 without spin, by our plane-wave PAW DFT code. That relaxed the cell's atoms again at its volume, to 0.003 eV/Å, and found its force constants by perturbation theory, at 500 eV and Γ. They were interpolated to 4×4×4 wavevectors, with the long-ranged forces of the Born charges. A mode's diffusivity sums its couplings to the others by the heat flux, and we gave that sum's delta function a Gaussian's standard deviation of 1 meV, which is four spacings of the lower half of the modes. The modes have Bose–Einstein statistics, and the structure is frozen at every temperature. Anharmonicity, the long free paths of sound waves, any electrons' heat and a film's interfaces are left out.", "known_error": "It usually reads low, and it failed its check on films. For about 55 bulk oxide glasses at room temperature, it gave a median 0.8 of the measured value, and 0.65 to 1.1 for eight in ten. About a quarter of those were measured as diffusivities, which we multiplied by our own heat capacities. For 19 oxide and nitride films the median was 0.8 too, but that range was 0.5 to 1.6, and it predicted the changes between one laboratory's films no better than assuming none. In–Zn and In–Ga–Zn oxides read 0.45 to 0.75, and no oxide of Hf or Zr could be checked. Other temperatures are nearly unchecked, and the cold values can be much lower still, as Si₃N₄'s was at 100 K.", "cautions": ["Some of these results are doubtful; see the notes after them."], "at_300_k_w_per_m_k": 0.876, "along_x_y_and_z_at_300_k_w_per_m_k": [0.887, 0.875, 0.867], "by_temperature_w_per_m_k": {"100 K": 0.441, "150 K": 0.61, "200 K": 0.731, "250 K": 0.817, "300 K": 0.876, "400 K": 0.949, "500 K": 0.989, "600 K": 1.01}, "notes_on_the_results": {"cautions": ["In this cell, some interpolated modes away from Γ are imaginary, and are left out."]}}, "dielectric_response": {"method": "Perturbation theory in r²SCAN+rVV10 by our DFT code, on a shifted 2×2×2 mesh, with the ions' part from the harmonic modes at Γ. One soft mode can dominate that part in a cell.", "known_error": "These weren't themselves checked against measurements. In 356 oxide cells both constants were a median 2% above those of a method in VASP, whose static constant erred by about 25% against measured oxides. That one was 1.6 to 1.8 times too high for five of nine films with much La or Zr, and only 0.4 to 0.6 of the four highest measured constants, those of Nb₂O₅, SrTa₂O₆, LaLuO₃ and a bismuth borate.", "electronic_dielectric_constant": 4.71, "static_dielectric_constant": 25.8, "mean_born_charges_e": {"Hf": 5.01, "La": 4.33, "Nb": 5.81, "O": -2.58, "Zr": 5.16}}, "run_times": ["r²SCAN+rVV10 relaxation, perturbation theory with a field and Allen–Feldman sums in our DFT code (103 atoms): 663 s on 16 vCPUs (AMD EPYC)."]}